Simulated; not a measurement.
{"formula": "BaMgS2", "space_group": "P4/nmm", "property": "refractive index and optical absorption", "method": {"name": "r²SCAN+rVV10 by independent particles, moved to HSE06's gap, without excitons, local fields, phonons or spin–orbit coupling", "program": "dft", "known_error": "In our tests on 54 crystals with direct gaps over 1.2 eV, it missed the refractive index measured below the gap by 3% on average, while Abbe numbers were about a quarter too high, and absorption near the edge was often only half the measured."}, "notes": ["The onsets share the error of HSE06's gap. In our tests on 150 semiconductors to which it gave 1 to 4 eV, HSE06 missed the measured gap by 0.3 eV on average, and was up to about 1 eV too narrow in ionic ones.", "The remaining notes are on the crystal's structure and ground state.", "The gap in r²SCAN+rVV10 is typically 20 to 30% too narrow, by our tests."], "values": {"refractive_index_at_long_wavelengths": 2.14, "electronic_permittivity": 4.58, "refractive_index_at_589_nm": 2.22, "refractive_index_at_589_nm_by_polarisation": {"across c": 2.21, "along c": 2.24}, "birefringence_at_long_wavelengths": 0.025, "birefringence_at_589_nm": 0.029, "abbe_number": 20, "onset_of_direct_absorption_at_1_per_μm_eV": 3.97, "onset_above_band_gap_eV": 1.01, "onset_of_direct_absorption_at_10_per_μm_eV": 4.65, "direct_absorption_at_589_nm_per_μm": 0, "efficiency_of_an_ideal_solar_cell_0.5_μm_thick_by_direct_absorption_percent": 0.1}, "structure": {"origin_choice": 2, "cell": {"a": 4.725, "c": 9.09}, "sites": [["Ba", "2c", 0.25, 0.25, 0.31], ["Mg", "2c", 0.25, 0.25, 0.9104], ["S", "2a", 0.75, 0.25, 0], ["S", "2c", 0.25, 0.25, 0.6463]], "relaxed_in": "r²SCAN+rVV10", "starting_structure": "a calculated one from the Open Quantum Materials Database"}, "ground_state": {"method": "r²SCAN+rVV10", "program": "dft", "energy_above_hull_meV_per_atom": 54, "magnetic_order": "none"}, "notes_on_the_results": {"notes": ["Every transition is moved up by 0.62 eV, which makes the least direct gap 3.45 eV, as in HSE06. The band gap in HSE06 is 2.96 eV, and without phonons nothing is absorbed between the two.", "The transition across r²SCAN+rVV10's least direct gap, at Γ, is forbidden or nearly so: its Kane energy 2|p|²/m is under 0.01 eV. The first transition at that point whose mean Kane energy is 1 eV or more lies 0.73 eV higher.", "Direct absorption that is under 1 per μm, but can still matter in a thick piece, begins at the least direct gap of 3.45 eV.", "Some polarisation reaches 1 per μm at 3.89 eV, and at 4.29 eV all of them do, a spread of 0.40 eV. By axis, it is first reached at 3.89 eV across c and 4.29 eV along c.", "Up to 10 eV, the mean ε₂, smoothed by 0.1 eV, has peaks of 9.1 at 6.0 eV, 8.2 at 7.1 eV and 6.2 at 8.3 eV.", "Sunlight (AM1.5G) offers 2.1 mA/cm² above the band gap of 2.96 eV, of which a film 500 nm thick on a mirror, with no reflection at its front, absorbs 0.0 by direct transitions. With only the radiative loss of a perfect absorber with that gap, a film's efficiency would be 0.1%. With so indirect a gap a real film also absorbs with a phonon's help, as silicon does, and could be far more efficient.", "The remaining notes are on the crystal's structure and ground state.", "Another structure of this formula, one from OQMD in space group Pmmn, lies 36 meV per atom below the crystal."]}, "run_times": {"this_property": ["HSE06 single point with band energies (8 atoms, 75 k-points, bands at 4 k-points): 21 s on 16 vCPUs (Intel Xeon).", "r²SCAN+rVV10 single point with independent-particle optics (8 atoms, 72 k-points, 80 bands, k·p interpolation between the k-points): 52 s on 4 vCPUs (Intel Xeon).", "r²SCAN+rVV10 single point with independent-particle optics (8 atoms, 72 k-points, 1 k-point for the optics, 27 empty bands): 24 s on 4 vCPUs (Intel Xeon).", "Together these used 11 vCPU-minutes."]}}